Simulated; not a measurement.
{"formula": "Mg(VO)2(PO4)2", "space_group": "C2/m", "property": "lattice thermal conductivity", "of": {"temperature_K": 300}, "method": {"name": "the phonons' Boltzmann equation with three-phonon, four-phonon and isotope scattering but none by spins, and wave-like tunnelling between branches, on forces from r²SCAN+U", "program": "The DFT code, phono3py 4.13 and FourPhonon 1.3, with our own scripts for the force constants", "known_error": "In our test of r²SCAN near 300 K on 44 crystals that are bonded in three dimensions, it lay typically 13% above single crystals' measured values and 50% above polycrystals', and one in ten was off by a factor of 2. None of those was a metal or a magnet, or held hydrogen."}, "notes": ["The crystal is taken as perfectly ordered, and any mixing of its elements on one kind of site, as in a solid solution, would usually lower the conductivity, and greatly if their masses differ widely.", "The conductivity is a mean over directions, for the perfect lattice as it is at 0 K, whether or not that survives to this temperature.", "The force constants were fitted to the forces in 48 randomly displaced supercells, with Born charges found by perturbation theory with PBEsol+U, on the crystal as relaxed in that, with a U of 2.4 eV on V.", "The forces are those of the antiferromagnetic state that was calculated, at 0 K. Heat that the spins carry is left out, and so is their scattering of phonons. That scattering would lower the lattice's part, above all where the spins are disordered. In our test at 300 K, MnF₂, MnO and MnTe, and NiO and Fe₂O₃ with a U, came out at 0.7 to 1.4 times their measured conductivities, but Cr₂O₃ at 3.4 times.", "The strongest bonds set the cubic forces' share, which says little of a loosely held atom.", "The carriers' medians are weighted by the heat that each mode carries, and that of the free path needn't be the product of the other two. These medians follow whichever modes still carry the heat, so more scattering can raise them.", "Branches are counted from the lowest at each wavevector.", "The phonons' mesh has 490 wavevectors, and a listed mode's share of the heat is that of all its equivalent wavevectors together. The modes nearest Γ also stand for the longer waves that the mesh misses, so their shares, and those of the lowest frequencies, depend on the mesh.", "Tunnelling between branches is in the conductivity, and is left out of the shares of the heat and of the medians.", "An element's sites are numbered in the order in which the structure lists them.", "The heat capacity and the diffusivity too are the vibrations' alone.", "Wavevectors q are in the reciprocal axes of the conventional cell.", "The remaining notes are on the crystal's structure and ground state.", "r²SCAN+U can choose the wrong magnetic order, or give one to a crystal that really has none.", "A U can give moments to a compound with one d electron that really has none, as it does the metal SrVO₃, and VO₂, whose ions really pair."], "structure": {"cell": {"a": 8.817, "b": 6.372, "c": 6.362, "beta": 101.23}, "sites": [["Mg", "2a", 0, 0, 0], ["V", "4i", 0.3273, 0, 0.7927], ["P", "4i", 0.2725, 0, 0.2645], ["O", "4i", 0.1446, 0, 0.7873], ["O", "4i", 0.3461, 0, 0.498], ["O", "4i", 0.4002, 0, 0.1266], ["O", "8j", 0.1585, 0.1854, 0.1968]], "relaxed_in": "r²SCAN+U (U = 1 eV on V)", "starting_structure": "a calculated one from the Materials Project"}, "values": {"conductivity_W_per_m_K": 8.1, "conductivity_by_axis_W_per_m_K": {"a": 6.0, "b": 10, "c": 8.4}, "principal_conductivities_W_per_m_K": [5.9, 8.4, 10], "isotopically_pure_conductivity_W_per_m_K": 8.1, "conductivity_in_100_nm_grains_W_per_m_K": 5.6, "conductivity_by_axis_within_one_100_nm_grain_W_per_m_K": {"a": 4.5, "b": 6.9, "c": 5.6}, "frequency_below_which_heat_is_carried_in_100_nm_grains_cm-1": {"50%": 107, "90%": 280}, "percent_of_heat_by_the_lowest_three_branches_in_100_nm_grains": 59, "lattice_thermal_diffusivity_mm2_per_s": 3.5, "isochoric_heat_capacity_MJ_per_m3_K": 2.3, "heat_carriers": {"median_free_path_nm": 33, "median_speed_km_per_s": 3.6, "median_lifetime_ps": 7.3, "percent_of_heat_capacity_that_carries_half_the_heat": 1.1}, "frequency_below_which_heat_is_carried_cm-1": {"50%": 83, "90%": 229}, "percent_of_heat_by_frequency_cm-1": {"0 to 50": 20, "50 to 100": 40, "100 to 150": 18, "150 to 200": 9, "200 to 250": 5, "250 to 300": 2, "300 to 350": 1, "over 350": 5}, "percent_of_heat_by_branch": {"1": 25, "2": 29, "3": 16, "4": 5, "5": 4, "6": 2, "7 to 45": 18}, "modes_that_carry_the_most_heat": [{"branch": 2, "at": "q = (0, 1/7, 0)", "equivalent_wavevectors": 2, "frequency_cm-1": 28, "speed_km_per_s": 3.8, "lifetime_ps": 91, "percent_of_heat": 2.9}, {"branch": 1, "at": "q = (0, 0, 1/7)", "equivalent_wavevectors": 2, "frequency_cm-1": 27, "speed_km_per_s": 3.5, "lifetime_ps": 96, "percent_of_heat": 2.6}, {"branch": 2, "at": "q = (0, 0, 1/7)", "equivalent_wavevectors": 2, "frequency_cm-1": 31, "speed_km_per_s": 4.1, "lifetime_ps": 64, "percent_of_heat": 2.5}, {"branch": 3, "at": "q = (0, 1/7, 0)", "equivalent_wavevectors": 2, "frequency_cm-1": 69, "speed_km_per_s": 8.8, "lifetime_ps": 14, "percent_of_heat": 2.5}, {"branch": 3, "at": "q = (0, 0, 1/7)", "equivalent_wavevectors": 2, "frequency_cm-1": 68, "speed_km_per_s": 8.4, "lifetime_ps": 14, "percent_of_heat": 2.3}, {"branch": 3, "at": "q = (1/5, 1/7, 0)", "equivalent_wavevectors": 4, "frequency_cm-1": 75, "speed_km_per_s": 7.5, "lifetime_ps": 10, "percent_of_heat": 2.2}, {"branch": 2, "at": "q = (0, 1/7, 1/7)", "equivalent_wavevectors": 4, "frequency_cm-1": 64, "speed_km_per_s": 5.7, "lifetime_ps": 16, "percent_of_heat": 2.0}, {"branch": 1, "at": "q = (1/5, 1/7, 0)", "equivalent_wavevectors": 4, "frequency_cm-1": 39, "speed_km_per_s": 4.0, "lifetime_ps": 31, "percent_of_heat": 2.0}], "heat_capacity_weighted_anharmonic_linewidth_percent_of_frequency": 1.4, "cubic_forces_at_classical_thermal_displacements_percent_of_harmonic": 13, "four_phonon_percent_of_heat_carrying_phonons_scattering": 13, "tunnelling_percent_of_conductivity": 4}, "ground_state": {"method": "r²SCAN+U", "program": "dft", "energy_above_hull_meV_per_atom": 28, "magnetic_order": "antiferromagnetic"}, "notes_on_the_results": {"notes": ["The direction of the lowest principal value lies 3° from the normal to b and c.", "The conductivity would be 17% higher without four-phonon scattering, and 1% lower in the relaxation-time approximation.", "Our own correction for the longest sound waves, which phono3py's mesh samples poorly, gives 13% of the conductivity.", "The grains' walls are taken to scatter every phonon. The conductivity in grains includes 0.33 W/(m K) of tunnelling, which was calculated again with the walls' scattering added to the modes' widths. The values by axis within one grain include tunnelling.", "Tunnelling isn't calculated again for the mean values without four-phonon scattering and with one isotope of each element, but is held at 0.32 W/(m K).", "By the fitted force constants, the lowest optical mode at Γ is 94 cm⁻¹, with 95% of its kinetic energy on O (39% on O4 and 32% on O2); and the lowest mode of the waves that double the cell, at q = (0, 0, 1/2), is 66 cm⁻¹, moving the atoms mostly along b, with 53% of its kinetic energy on O (22% on O1 and 22% on O4), 24% on V and 21% on Mg. A mode can be low because its atoms are heavy, so these shares needn't show which atom is held most loosely.", "A separate calculation of its harmonic spectrum, by frozen waves, found no imaginary mode at its own wavevectors.", "The remaining notes are on the crystal's structure and ground state.", "The crystal lies 28 meV per atom above another structure of this formula, one built by analogy with a form of NiV₂P₂O₁₀, in space group P2_1/c."]}, "run_times": {"this_property": ["Drawing of randomly displaced supercells: 2 s on 4 vCPUs (AMD EPYC).", "r²SCAN+U single point, 52 runs (spin-polarised): from 12 s (90 atoms, 2 k-points) to 3.1 min (150 atoms, 2×2×2 k-mesh) on 16 vCPUs, summing to 34 min.", "PBEsol+U single point, 2 runs (30 atoms, 30 k-points, spin-polarised): 16 to 19 s each on 4 vCPUs.", "PBEsol+U single point (30 atoms, 120 k-points, spin-polarised): 19 s on 16 vCPUs (AMD EPYC).", "PBEsol+U search for the lowest filling of the orbitals (30 atoms, 9 k-points, spin-polarised, light settings): 8 s on 4 vCPUs (Intel Xeon).", "PBEsol+U relaxation (30 atoms, 30 k-points, spin-polarised, 6 steps): 16 s on 16 vCPUs (Intel Xeon).", "PBEsol+U single point with band energies, 3 runs (30 atoms, 120 k-points, spin-polarised): from 21 s (bands at 15 k-points) to 28 s (bands at 74 k-points) on 16 vCPUs (AMD EPYC), summing to 76 s.", "PBEsol+U DFPT permittivity and Born charges with their ground state (30 atoms, 42 k-points, further k-points of its own for the field's response, spin-polarised): 2.5 min on 16 vCPUs (AMD EPYC).", "phono3py and FourPhonon, phonon Boltzmann transport with three-phonon scattering and randomly sampled four-phonon processes, after a fit of force constants to given forces (15 atoms, 490 three-phonon q-points): 5.7 min on 16 vCPUs (AMD EPYC).", "Together these used 12 vCPU-hours."]}}